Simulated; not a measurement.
{"formula": "La3P2Se", "space_group": "Immm", "property": "relaxed structure and formation energy", "method": {"name": "r²SCAN+rVV10", "program": "dft"}, "notes": ["A learned potential took the relaxation's first steps, and DFT finished it. No distortion of lower symmetry was looked for, except any that an order of spins or orbitals brings, so the crystal may be unstable against one.", "The hull is built from a list of measured and predicted phases of these elements, in the same method. Most of those were relaxed by a learned potential and then loosely by DFT, which in a few left the potential's cell as it was.", "The states at the Fermi level are averaged over about 0.1 eV.", "A label such as La1 counts that element's sites, in the structure's order.", "The formation energy is relative to double hcp La, black P (measured enthalpies usually start from red P or else from white P, which lies higher) and trigonal Se."], "values": {"formation_energy_eV_per_atom": -2.042, "energy_above_hull_meV_per_atom": 0, "cohesive_energy_eV_per_atom": 5.79, "band_gap_eV": 0.0, "states_at_fermi_level_per_eV_per_atom": 0.3, "unenhanced_sommerfeld_coefficient_mJ_per_K2_per_mol_of_atoms": 0.71, "density_g_per_cm3": 5.56, "volume_Å3_per_atom": 27.74, "magnetic_order": "none", "dimensions_of_bonding": 3, "is_polar": false, "nearest_neighbours_Å": {"La–P": 2.97, "La–Se": 3.03}, "neighbours": {"La1": "4 P at 3.01 Å and 2 Se at 3.03 Å [LaP₄Se₂ octahedron]", "La2": "4 P (2 at 2.97 and 2 at 3.03 Å) and 2 Se at 3.10 Å [LaP₄Se₂ octahedron]", "P": "6 La (2 at 2.97, 2 at 3.01 and 2 at 3.03 Å)", "Se": "6 La (2 at 3.03 and 4 at 3.10 Å)"}, "lowest_mixture_of_other_formulas": [{"formula": "La4P3Se", "space_group": "Cmmm", "share_of_atoms": 0.667, "formation_energy_eV_per_atom": -1.994, "structure_is_from": "Alexandria"}, {"formula": "La2PSe", "space_group": "R-3m", "share_of_atoms": 0.333, "formation_energy_eV_per_atom": -2.127, "structure_is_from": "Alexandria"}], "energy_above_that_mixture_meV_per_atom": -4}, "structure": {"cell": {"a": 4.272, "b": 6.054, "c": 12.872}, "sites": [["La", "2a", 0, 0, 0], ["La", "4i", 0, 0, 0.3254], ["P", "4j", 0.5, 0, 0.1651], ["Se", "2d", 0.5, 0, 0.5]], "relaxed_in": "r²SCAN+rVV10", "before_relaxation": {"source": "a calculated one from the Open Quantum Materials Database", "space_group": "Immm", "cell": {"a": 4.275, "b": 6.057, "c": 12.876}, "sites": [["La", "2a", 0, 0, 0], ["La", "4i", 0, 0, 0.325], ["P", "4j", 0.5, 0, 0.165], ["Se", "2d", 0.5, 0, 0.5]]}}, "notes_on_the_results": {"notes": ["Through its 4 P and 2 Se, each La shares edges with 12 La, and corners with 6 La (La–P/Se–La 175 to 180°).", "Another structure of this formula, one from OQMD in space group P-3m1, lies 2 meV per atom above the crystal, which counts as a tie, and has nearly the same volume.", "No lower state came from starting with parallel spins."], "on_the_method": {"known_error": "On compounds with a large volume per atom in our tests, it missed measured formation enthalpies by 0.06 eV per atom and volumes by 1.7% on average. Its competing phases and elements may have used any of our builds. Put on one zero, their energies agreed within 0.13 meV per atom in nine of ten, but about one magnetic run in fifty ended in another state."}}, "run_times": {"relaxation_and_ground_state": ["The learned potential PET-MAD, first guess at the structure, which DFT may not use (6 atoms): 13 s on 4 vCPUs (AMD EPYC).", "r²SCAN+rVV10 single point, 5 runs (6 atoms): from 10 s (72 k-points, spin-polarised) to 17 s (540 k-points) on 4 vCPUs (AMD EPYC), summing to 64 s.", "r²SCAN+rVV10 relaxation (6 atoms, 240 k-points, 5 steps): 9 s on 16 vCPUs (AMD EPYC).", "r²SCAN+rVV10 single point with band energies (6 atoms, 243 k-points, bands at 220 k-points): 8 s on 16 vCPUs (AMD EPYC).", "Together these used 9.7 vCPU-minutes."]}}